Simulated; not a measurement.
{"formula": "Hf2RuPdSb2", "space_group": "I-42d", "property": "spin–orbit splittings at the band edges", "method": {"name": "r²SCAN with spin–orbit coupling", "program": "dft", "known_error": "In our tests on 11 semiconductors with no atom heavier than tellurium, r²SCAN's split-off energies were typically 5% under the measured ones (in Carrier and Wei, arXiv:cond-mat/0403409), while its gaps are usually too narrow, and its spin splittings have had only one test against measurement (Sakano et al., arXiv:1205.3005)."}, "notes": ["The bands, and so the gap, were made self-consistent with spin–orbit coupling, with no atom moved.", "Coordinates of k are in the reciprocal axes of the conventional cell."], "caution": "The crystal's structure or ground state is in some doubt; see the notes after the results.", "structure": {"cell": {"a": 6.305, "c": 12.571}, "sites": [["Hf", "8d", 0.244, 0.25, 0.125], ["Ru", "4a", 0, 0, 0], ["Pd", "4b", 0, 0, 0.5], ["Sb", "8d", 0.7554, 0.25, 0.125]], "relaxed_in": "r²SCAN", "starting_structure": "a calculated one from the Open Quantum Materials Database"}, "values": {"r²SCAN_gap_without_the_coupling_eV": 0.92, "r²SCAN_gap_with_the_coupling_eV": 0.91, "valence_top_at": "near k = (0.01, 0.01, 0)", "conduction_bottom_at": "near k = (0.01, 0, 0.78)", "valence_spin_splitting_meV": 6, "valence_spin_splitting_coefficient_α_eV_Å": 0.18, "conduction_spin_splitting_meV": 2}, "ground_state": {"method": "r²SCAN", "program": "dft", "energy_above_hull_meV_per_atom": 0, "magnetic_order": "none"}, "notes_on_the_results": {"notes": ["Without the coupling, the valence edge at Γ has three levels within 15 meV. With it, the second pair of levels there lies 11 meV lower than the first, and the third 48 meV lower. The closest fit to one threefold level has a split-off energy of 41 meV. That doesn't count as a value, since unrelated levels can fit so small an energy by chance.", "Without the coupling, the conduction edge isn't a threefold level that lies clear of the other bands, so it gets no split-off energy.", "Spins at the valence edge: the band's two branches lie 5.6 meV apart. The edge lies 0.015 Å⁻¹ from Γ, where time reversal makes them meet, and under 1 meV higher than the band there. Near Γ they part by 2αk, with a linear coefficient α of 0.18 eV Å across [0 0 1] and next to nothing along it. The spins turn the opposite way to k as k goes round the point, in Dresselhaus's pattern. Their component along any one axis makes up at most 50% of their squared length, with each direction of k weighted by its splitting squared. Rashba's pattern makes up 0% of the spins' squared length, with the same weights.", "Spins at the conduction edge: the band's two branches lie 1.9 meV apart. The edge lies 0.110 Å⁻¹ from the zone-boundary point k = (0, 0, 1), where time reversal makes them meet, and 45 meV lower than the band there. That is more than the splitting, so the edge has been moved by something else, and no linear coefficient describes it.", "The remaining notes are on the crystal's structure and ground state.", "Without spin–orbit coupling, a narrow gap in r²SCAN of a compound of Sb, Te, Hg or Tl can be too wide as well as too narrow."]}, "run_times": {"this_property": ["r²SCAN+SOC single point with band energies (12 atoms, 75 k-points, with a search for the band edges over many further k-points): 67 s on 16 vCPUs (AMD EPYC)."]}}